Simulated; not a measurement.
{"film": "amorphous In–Ga–Zn oxide (In:Ga:Zn = 2:1:1)", "atoms_in_a_cell": {"In": 36, "Ga": 18, "Zn": 18, "O": 99}, "method": "Plane-wave PAW calculations in our DFT code, on periodic amorphous cells of about 72 metal atoms, which a learned potential quenched and r²SCAN relaxed. The other methods are single points there, and the nuclei are at rest. DD-PBE0 has 1/ε∞ of exact exchange, and HISS is a double range-separated hybrid. DD-RSH-CAM has Thomas and Fermi's range here, counting the d shells, which isn't fitted to ε(q) as the published method's is. In the gaps that share is 0.267 and that range 1.28 Å⁻¹, while for ε∞ DD-PBE0's share is 1.11 over r²SCAN's ε∞ of the cell. The structures are from the one k-point (¼, ¼, ¼), and the levels and masses from a 2×2×2 mesh that includes Γ. Permittivities are by perturbation theory, with the field on a shifted 2×2×2 mesh. The middle of the smooth cutoff is at 540 eV, or 510 in the hybrids and 570 in TASK, and the ageing's trials were at 330.", "film's_making": "The film is modelled by 8 cubic, periodic and stoichiometric cells of 171 atoms, with no surface and no hydrogen of their own. A learned potential cooled each from a melt, at 10 K/ps from 1,900 to 700 K, at no pressure. r²SCAN relaxed the cells to zero pressure, though a cube keeps a shear stress of about 1 GPa, and aged them: it put a vacancy (neutral, and +2) or a proton at each O, or a hydride beside each metal atom, relaxed, undid that and relaxed again, and kept any form that was over 0.04 eV lower with no O–O or metal–metal bond. A wider search can still find lower ones. A sputtered or ALD film isn't made so, and its structure may differ.", "definitions": "The gap is from the highest filled level to the lowest empty one. The former is a localised tail state, so it isn't a Tauc gap. An edge's zero is the electrostatic potential within 0.5 Å of the O nuclei, less the free atom's, as a mean. It depends on the PAW datasets, so only changes between films in one method mean anything. Those aren't band offsets, since the zero moves with O's neighbours, as a core level does. The mass is the mean of three at the conduction band's minimum, with no carriers. The ions' part is harmonic and at fixed strain, and one soft mode can raise it greatly, so a film's is its cells' median. A metal atom is bonded to each O within 2.65 Å for In, 2.4 for Ga and 2.5 for Zn. The number of atoms that a state is spread over is the inverse of the sum of their shares' squares. Bragg strength is the mean of the three largest |⟨exp(ik·r)⟩|², and crystal-like atoms are counted by Steinhardt's q₆, each for the more ordered of the cations and the anions. A cell that passed 0.35 or 25% was dropped.", "known_errors": "In one cell of InGaZnO₄, Γ alone gave gaps within 0.05 eV (1.1%) of this mesh's in r²SCAN, TASK, HSE06, PBE0, DD-RSH-CAM and G₀W₀, and finer meshes raised r²SCAN's ε∞ by 0.4%. G₀W₀'s gap there, at Γ, was 21% wider from HSE06 than from r²SCAN. Before any ageing, eight cells of InGaZnO₄ that were three times as large had mean gaps at Γ 11 ± 4% narrower in r²SCAN and 7 ± 2% in HSE06 than eight of this size (with standard errors). So the gap isn't converged in size, probably since a larger cell holds a deeper tail state. In r²SCAN those cells were 1.3 ± 0.8% denser, and their mean bonds 0.1 to 0.2% longer. For ten cells drawn at random across the films, r²SCAN in VASP (at 600 eV, with its own PAW datasets) gave gaps at Γ 1.2 to 2.7% narrower than our DFT code's, and pressures of 0.8 to 1.1 GPa, which our DFT code's stiffnesses turn into 0.8 to 1.2% more volume. With harder datasets, at 750 eV and Γ alone, one of them had −0.6 GPa.", "lab_check": "Against measured films, r²SCAN's densities of InGaZnO₄, In₂O₃ and Ga₂O₃ were 2.3% off and the peaks of six bond lengths 0.9% (root mean squares), within our bars of 5 and 2%. Ten measured gaps, of eight compositions from In:Ga:Zn 1:0:1 to Ga₂O₃, were compared with the nearest of ours. On average HSE06's were 21% too narrow, which misses our bar of 15%, r²SCAN's 56%, TASK's 25% and those of G₀W₀ on r²SCAN 6%, while HISS's were 8% too wide, DD-PBE0's 9% and DD-RSH-CAM's 34%. A measured gap is an extrapolated onset, which leaves out the tail states that set these. HSE06's changes with composition were off by 18% of the measured changes (0.14 eV), within our bar of 50%. With no bar set, for InGaZnO₄ and Ga₂O₃ the root of DD-PBE0's ε∞ was 3 to 5% under the refractive index at 620 to 980 nm, and that ε∞ with the ions' part was 1 and 10% over the static permittivity. The masses and edges weren't checked.", "cell": 8, "structure_in_r²SCAN": {"cube's_side_Å": 12.9428, "positions_Å": ["In 12.146 0.974 4.809", "In 11.153 4.826 12.767", "In 12.215 3.715 9.172", "In 7.175 11.013 6.649", "In 3.618 1.341 0.826", "In 7.082 2.049 2.017", "In 4.137 12.106 10.955", "In 0.933 8.658 3.267", "In 9.225 2.195 11.949", "In 4.165 10.965 4.832", "In 0.500 6.862 10.831", "In 4.150 8.188 2.985", "In 6.883 12.487 12.454", "In 4.719 6.235 11.081", "In 1.390 6.328 0.905", "In 10.294 7.264 2.230", "In 4.143 5.791 6.188", "In 8.867 0.929 4.638", "In 4.960 4.917 1.111", "In 11.869 0.043 9.692", "In 12.213 9.885 10.290", "In 2.980 9.016 12.268", "In 12.357 9.300 0.522", "In 2.100 10.289 8.971", "In 7.222 6.440 8.350", "In 6.476 5.832 3.684", "In 2.485 2.788 6.484", "In 8.038 5.352 11.347", "In 4.258 3.027 3.812", "In 5.844 2.515 11.436", "In 10.814 2.088 2.170", "In 6.540 8.996 10.899", "In 2.813 4.065 11.767", "In 10.790 12.265 12.388", "In 0.081 2.374 11.970", "In 9.642 10.064 4.504", "Ga 6.760 11.571 3.089", "Ga 5.027 8.771 7.821", "Ga 8.741 4.558 1.907", "Ga 12.481 10.331 5.736", "Ga 2.093 8.643 6.252", "Ga 9.153 9.061 8.750", "Ga 12.388 11.539 2.636", "Ga 7.090 3.976 5.915", "Ga 9.920 8.097 11.813", "Ga 2.142 5.331 3.602", "Ga 1.752 1.488 9.503", "Ga 0.890 2.895 1.929", "Ga 9.981 1.678 7.559", "Ga 4.073 12.754 7.681", "Ga 6.829 0.853 8.825", "Ga 2.024 0.573 3.801", "Ga 1.298 12.119 11.900", "Ga 0.640 5.670 6.429", "Zn 2.626 11.180 1.796", "Zn 12.601 8.330 7.922", "Zn 8.546 3.626 8.875", "Zn 7.015 7.125 0.862", "Zn 8.753 7.322 5.686", "Zn 11.726 7.285 5.187", "Zn 10.200 11.511 7.047", "Zn 9.053 12.137 9.778", "Zn 5.837 0.943 5.518", "Zn 8.494 9.925 0.930", "Zn 5.493 10.074 0.725", "Zn 12.114 4.678 3.345", "Zn 10.563 6.487 8.746", "Zn 1.374 12.697 6.672", "Zn 2.273 4.839 8.851", "Zn 9.391 12.353 1.920", "Zn 6.202 8.725 4.943", "Zn 5.219 3.640 8.657", "O 9.710 6.329 12.154", "O 11.201 11.267 1.281", "O 2.276 7.078 2.797", "O 10.432 3.293 8.244", "O 2.814 9.227 4.574", "O 4.957 0.626 12.150", "O 12.172 5.748 9.583", "O 8.445 10.618 2.822", "O 7.285 2.245 5.255", "O 7.317 1.646 12.889", "O 0.341 0.082 3.147", "O 8.839 11.932 5.610", "O 5.342 6.933 7.514", "O 2.421 12.529 0.453", "O 7.814 0.299 2.916", "O 6.460 9.195 8.833", "O 10.134 7.795 4.271", "O 1.301 1.348 5.390", "O 0.119 5.742 4.631", "O 2.378 2.033 2.716", "O 0.820 8.575 9.589", "O 6.068 12.082 4.771", "O 9.161 4.002 0.151", "O 10.434 1.715 5.788", "O 8.864 7.544 7.638", "O 11.344 3.346 11.193", "O 9.000 2.923 2.793", "O 6.870 4.340 7.736", "O 6.069 11.757 1.405", "O 12.225 2.973 0.882", "O 4.085 1.766 5.439", "O 2.679 1.152 7.933", "O 7.755 3.317 10.728", "O 3.309 5.782 12.938", "O 10.735 5.196 2.060", "O 10.071 0.973 0.620", "O 12.934 10.775 12.133", "O 5.939 12.891 7.378", "O 2.617 4.441 5.122", "O 12.083 6.687 7.008", "O 0.246 8.582 5.143", "O 10.952 8.586 8.986", "O 5.494 6.853 2.068", "O 6.752 4.195 2.229", "O 3.097 11.920 6.371", "O 10.002 8.701 0.698", "O 12.435 7.715 1.964", "O 2.424 5.902 10.379", "O 3.220 8.959 7.777", "O 3.744 4.716 2.777", "O 12.412 2.738 3.466", "O 8.182 1.791 8.034", "O 4.524 8.250 11.227", "O 12.933 1.661 8.931", "O 11.691 10.488 3.959", "O 1.549 3.192 10.313", "O 6.343 5.666 12.630", "O 5.476 4.420 5.060", "O 5.650 10.809 11.738", "O 8.948 5.508 9.368", "O 11.742 8.279 11.645", "O 0.401 11.511 9.338", "O 2.330 0.409 10.818", "O 12.604 12.183 6.059", "O 8.302 6.390 2.209", "O 0.896 4.179 7.523", "O 0.833 9.796 7.131", "O 8.715 8.817 10.607", "O 10.567 0.351 3.402", "O 5.488 9.829 3.441", "O 3.666 9.512 1.263", "O 2.175 6.770 6.445", "O 3.676 4.205 7.638", "O 3.111 12.115 3.422", "O 3.888 11.538 9.003", "O 0.976 4.737 2.279", "O 4.678 4.234 10.489", "O 0.828 10.306 2.027", "O 2.533 10.694 11.181", "O 1.258 8.038 12.662", "O 10.660 11.231 10.509", "O 10.808 9.844 6.365", "O 12.697 0.358 11.753", "O 10.051 0.730 10.787", "O 0.175 5.434 12.413", "O 7.959 9.158 5.470", "O 8.736 11.620 0.024", "O 4.464 3.168 12.930", "O 10.433 0.024 8.189", "O 7.000 8.881 0.160", "O 5.060 7.167 4.700", "O 5.407 9.907 6.355", "O 5.421 1.860 9.410", "O 5.070 1.722 2.392", "O 7.294 12.755 10.261", "O 7.924 5.570 5.242", "O 8.665 10.766 8.217", "O 1.819 2.661 0.196", "O 6.652 6.740 10.319"], "greatest_shear_stress_from_being_held_cubic_GPa": 2.2}, "network_in_r²SCAN": {"percent_of_atoms_by_their_number_of_bonds": {"In": {"4": 3, "5": 22, "6": 69, "7": 6}, "Ga": {"4": 61, "5": 39}, "Zn": {"4": 78, "5": 17, "6": 6}, "O": {"2": 1, "3": 31, "4": 67, "5": 1}}, "bonds'_quartiles_Å": {"In–O": [2.121, 2.181, 2.231], "Ga–O": [1.851, 1.889, 1.924], "Zn–O": [1.95, 1.996, 2.066]}, "percent_of_linked_polyhedra_that_share": {"a corner": 73, "an edge": 26, "a face": 1}, "radius_of_a_cell's_widest_void_to_the_nuclei_Å": 2.7, "Bragg_strength": 0.19, "percent_of_crystal-like_atoms": 9, "mean_Bader_charges_e": {"In": 1.95, "Ga": 1.94, "Zn": 1.3, "O": -1.3}}, "edge_states_in_HSE06": {"highest_filled": {"atoms_that_it_is_spread_over": 7, "percent_on": {"In": 4, "Ga": 1, "Zn": 10, "O": 86}}, "lowest_empty": {"atoms_that_it_is_spread_over": 157, "percent_on": {"In": 28, "Ga": 10, "Zn": 11, "O": 51}}}, "warnings_on_these_values": ["permittivities: soft_polar_mode"], "values": {"gap, in eV": {"r²SCAN": 1.18, "TASK": 2.1, "HSE06": 2.25, "HISS": 3.16, "DD-PBE0": 3.1, "DD-RSH-CAM": 3.89, "G₀W₀ on r²SCAN": 2.64}, "valence edge against a reference at the O atoms, in eV": {"r²SCAN": -10.12, "TASK": -10.62, "HSE06": -10.92, "HISS": -11.93, "DD-PBE0": -11.45, "DD-RSH-CAM": -12.26}, "conduction edge against a reference at the O atoms, in eV": {"r²SCAN": -8.94, "TASK": -8.52, "HSE06": -8.67, "HISS": -8.76, "DD-PBE0": -8.35, "DD-RSH-CAM": -8.37}, "electron's effective mass, in m₀": {"r²SCAN": 0.219, "TASK": 0.271, "HSE06": 0.243}, "optical permittivity ε∞": {"r²SCAN": 4.21, "DD-PBE0": 3.81}, "ions' part of the static permittivity": {"r²SCAN": 10.1}, "density, in g/cm³": {"r²SCAN": 6.24}, "mean In–O bond, in Å": {"r²SCAN": 2.195}, "mean Ga–O bond, in Å": {"r²SCAN": 1.903}, "mean Zn–O bond, in Å": {"r²SCAN": 2.02}, "mean number of bonds of In": {"r²SCAN": 5.78}, "mean number of bonds of Ga": {"r²SCAN": 4.39}, "mean number of bonds of Zn": {"r²SCAN": 4.28}, "mean number of bonds of O": {"r²SCAN": 3.68}}, "ageing_in_r²SCAN": {"trials": 610, "of_which_lowered_the_cell": 5, "lower_forms_taken": 4, "each_cell's_fall_in_energy_eV": [0.32], "like_trials_afterwards_at_random_sites": 24, "falls_of_over_0.04_eV_in_those": []}, "note_on_the_runs": "A run of the ageing, or of its test, holds dozens to hundreds of relaxations, of which only the longest gives the steps and atoms below. A figure in a warning there is one run's.", "run_times": ["anneals by molecular dynamics, and relaxations with a learned potential, and not DFT, 7 runs (171 atoms): 123 to 1,201 s each on one shared H100.", "r²SCAN relaxation of the atoms and the volume, in our DFT code, 3 runs (171 atoms): 10 to 12 s each on one H200.", "r²SCAN relaxations that age the cell, in our DFT code, 2 runs (170 to 172 atoms): 1,162 to 1,221 s each on one H200.", "permittivities by perturbation theory, in r²SCAN and then DD-PBE0, in our DFT code (171 atoms): 186 s on one H200.", "single points in r²SCAN, TASK, HSE06, HISS, DD-PBE0, DD-RSH-CAM, with the search for lower states, in our DFT code (171 atoms): 200 s on one H200.", "G₀W₀ on r²SCAN, in our DFT code (171 atoms): 44 s on one H200.", "effective masses by perturbation theory, in r²SCAN, TASK and HSE06, in our DFT code (171 atoms): 23 s on one H200.", "r²SCAN relaxations that test the cell's ageing, in our DFT code (170 atoms): 117 s on one H200."]}